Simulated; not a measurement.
{"formula": "K2Na(NH2)3", "space_group": "P4_2/m", "property": "Bader charges", "method": {"name": "r²SCAN, with Bader's analysis of the density", "program": "our DFT code", "known_error": "In our tests on over 100 crystals, our DFT code's and VASP's mean charges of an element differed by 0.01 e in the median, and by about 0.3 e at most, in perchlorates, where our DFT code's match a calculation with all the electrons."}, "notes": ["A Bader charge is not an oxidation state: in a salt it's usually smaller, and in an alloy it also counts how the atoms share the space.", "Our own script averages the atoms' charges, and gives any maximum of the density on a bond between two like atoms of a non-metal or metalloid to those atoms.", "The remaining notes are on the crystal's structure and ground state.", "The gap in r²SCAN is typically 20 to 30% too narrow, by our tests."], "values": {"mean_charges_e": {"K": 0.82, "Na": 0.85, "N": -1.37, "H": 0.27}, "mean_basin_volumes_Å3": {"K": 21.0, "Na": 9.2, "N": 21.5, "H": 5.7}}, "structure": {"cell": {"a": 6.995, "c": 12.298}, "sites": [["K", "2a", 0, 0, 0], ["K", "2f", 0.5, 0.5, 0.25], ["K", "4i", 0, 0.5, 0.152], ["Na", "4j", 0.3647, 0.3287, 0], ["N", "4j", 0.2749, 0.6599, 0], ["N", "8k", 0.1894, 0.7324, 0.3356], ["H", "8k", 0.0611, 0.668, 0.3521], ["H", "8k", 0.1512, 0.8344, 0.2802], ["H", "8k", 0.2501, 0.2927, 0.4351]], "relaxed_in": "r²SCAN", "starting_structure": "a measured one from the Crystallography Open Database"}, "ground_state": {"method": "r²SCAN", "program": "our DFT code", "energy_above_hull_meV_per_atom": 0, "magnetic_order": "none"}, "run_times": {"this_property": ["Our DFT code, r²SCAN single point with Bader charges (48 atoms, 64 k-points): 16 s on 16 vCPUs (AMD EPYC)."]}}